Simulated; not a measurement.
{"formula": "Hf3Mn2Ga4", "space_group": "C2/m", "property": "electric field gradients and quadrupole couplings", "method": {"name": "r²SCAN", "program": "dft", "known_error": "In our tests on 74 crystals, none a known magnet or with a U, 83 quadrupole couplings lay typically 10% from the measured ones, but small ones can be far off, and in four salts with nearly degenerate d orbitals Fe's Mössbauer splittings were mostly 1.6 to 3 times too large."}, "notes": ["The gradients are for atoms at rest. Vzz is the tensor's principal value of largest size. A coupling is the size of eQVzz/h, for the isotope's tabulated quadrupole moment Q (Stone, IAEA, INDC(NDS)-0833, 2021). A site's number counts its element's sites in the structure's order.", "Spin–orbit coupling is left out, which can move the gradients at and beside Hf. In our tests it moved some heavy elements' by next to nothing, and Bi's in Bi₂Se₃ by over half.", "The gradients are those of the magnetic state, whose order, uneven filling of the orbitals or slight distortion can give a site a gradient or an asymmetry that the structure's symmetry forbids. Where it makes a site's atoms differ, the largest is given. An NQR line leaves out the hyperfine field of that order, which would split it.", "The remaining notes are on the crystal's structure and ground state.", "r²SCAN can give a metal moments that are too large, or that the real one lacks, and can choose the wrong order."], "caution": "Some of these results are doubtful; see the notes after them.", "structure": {"cell": {"a": 9.872, "b": 4.35, "c": 8.131, "beta": 119.14}, "sites": [["Hf", "2a", 0, 0, 0], ["Hf", "4i", 0.3388, 0, 0.3271], ["Mn", "4i", 0.3812, 0, 0.7158], ["Ga", "4i", 0.0735, 0, 0.4016], ["Ga", "4i", 0.2965, 0, 0.958]], "relaxed_in": "r²SCAN", "starting_structure": "a calculated one from the Alexandria database"}, "values": {"sites": {"Hf1": {"Vzz_1e21_V_per_m2": -27.4, "asymmetry": 0.55, "isotope": "177Hf", "quadrupole_coupling_size_MHz": 2230, "highest_NQR_line_MHz": 463}, "Hf2": {"Vzz_1e21_V_per_m2": -21.5, "asymmetry": 0.49, "isotope": "177Hf", "quadrupole_coupling_size_MHz": 1749, "highest_NQR_line_MHz": 365}, "Mn": {"Vzz_1e21_V_per_m2": 5.48, "asymmetry": 0.09, "isotope": "55Mn", "quadrupole_coupling_size_MHz": 43.7, "highest_NQR_line_MHz": 13.1}, "Ga1": {"Vzz_1e21_V_per_m2": -6.67, "asymmetry": 0.89, "Vzz_axis": "along b", "isotope": "69Ga", "quadrupole_coupling_size_MHz": 27.6, "highest_NQR_line_MHz": 15.5}, "Ga2": {"Vzz_1e21_V_per_m2": -6.03, "asymmetry": 0.62, "Vzz_axis": "towards a neighbouring Mn", "isotope": "69Ga", "quadrupole_coupling_size_MHz": 24.9, "highest_NQR_line_MHz": 13.2}}}, "ground_state": {"method": "r²SCAN", "program": "dft", "energy_above_hull_meV_per_atom": 48, "magnetic_order": "antiferromagnetic"}, "notes_on_the_results": {"notes": ["By Löwdin's projections, Ga1's p orbital along the axis of Vzz holds 0.97 electrons, and the two across it 0.84 each on average; Ga2's p orbital along the axis of Vzz holds 0.91 electrons, and the two across it 0.80 each on average. These counts move charge from anions to cations, so they compare only between sites with like neighbours, and to about 0.03 electron. In our tests an imbalance of under 0.2 electron followed the gradient poorly.", "At Hf1, Hf2 and Mn, a coarser mesh of k-points may change the gradient by up to a quarter, or by 0.04 × 10²¹ V/m² where it is small.", "Where the asymmetry is near 1, Vzz's sign and axis say little.", "The remaining notes are on the crystal's structure and ground state.", "In its magnetic order, a distortion shifts atoms by up to 0.01 Å, which is averaged out in the structure that is given."]}, "run_times": {"this_property": ["r²SCAN single point with electric field gradients, 2 runs (18 atoms, spin-polarised): 56 s (300 k-points) and 8.9 min (672 k-points) on 16 vCPUs (AMD EPYC).", "r²SCAN single point (18 atoms, 300 k-points, spin-polarised): 89 s on 16 vCPUs (AMD EPYC).", "Together these used 3.0 vCPU-hours."]}}